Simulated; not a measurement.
{"formula": "Cr3Se2S2", "space_group": "C2/m", "property": "magnetic ground state among collinear orders", "method": {"name": "r²SCAN", "program": "dft", "known_error": "On metals of V to Ni other than oxides and halides in our tests, it told rightly whether a magnet has a net moment or is an antiferromagnet in 82 of 96, made strong magnets' net moments 14% too large on average, and gave moments to 13 of 22 that have no magnetic order. Its competing phases and elements may have used any of our builds. Put on one zero, their energies agreed within 0.13 meV per atom in nine of ten, but about one magnetic run in fifty ended in another state."}, "notes": ["The moments are spins alone, and a site's is that within a sphere whose radius is about 0.4 of its atom's shortest bond.", "A label such as Cr1 counts that element's sites, in the structure's order.", "The polarisation is averaged over about 0.1 eV.", "Without a U, r²SCAN can turn an insulating sulfide or selenide with moments into a metal, as r²SCAN did GaV₄S₈ in our tests, though most such metals had no gap in HSE06 either.", "r²SCAN can give a metal moments that are too large, or that the real one lacks, and can choose the wrong order.", "r²SCAN's large moments on Cr made several metals' volumes over 5% too large in our tests."], "caution": "Some of these results are doubtful; see the notes after them.", "values": {"magnetic_order": "ferromagnetic", "kind_of_order_is_decided_in_this_method": true, "net_moment_μB_per_formula_unit": 10.0, "magnetisation_T": 0.9, "site_moments_μB": {"Cr1": 3.34, "Cr2": 3.04, "Se": -0.14, "S": -0.08}, "spin_polarisation_at_fermi_level_percent": 100, "whole_band_gap_of_the_insulating_spin_eV": 1.35, "list_of_orders": [{"order": "parallel spins", "energy_meV_per_magnetic_atom": 0}, {"order": "spins opposed in none of the Cr1–Cr2 pairs at 3.05 Å, all of the Cr2–Cr2 pairs at 3.69 Å, none of the Cr1–Cr2 pairs at 4.65 Å, none at 4.67 Å and all of the Cr2–Cr2 pairs at 5.57 Å", "energy_meV_per_magnetic_atom": 8.1}, {"order": "spins opposed in all of the Cr1–Cr2 pairs at 3.05 Å, none of the Cr2–Cr2 pairs at 3.69 Å, none of the Cr1–Cr2 pairs at 4.65 Å, all at 4.67 Å and all of the Cr2–Cr2 pairs at 5.57 Å", "energy_meV_per_magnetic_atom": 32}]}, "structure": {"cell": {"a": 12.873, "b": 3.54, "c": 6.263, "beta": 115.18}, "sites": [["Cr", "2a", 0, 0, 0], ["Cr", "4i", 0.2613, 0, 0.2671], ["Se", "4i", 0.1223, 0, 0.4565], ["S", "4i", 0.364, 0, 0.0121]], "relaxed_in": "r²SCAN", "starting_structure": "a calculated one from the Open Quantum Materials Database"}, "ground_state": {"method": "r²SCAN", "program": "dft", "energy_above_hull_meV_per_atom": 16}, "notes_on_the_results": {"notes": ["By their coarse meshes of k-points, the list's energies can be several meV off.", "Another structure of this formula, one from Alexandria in space group C2/m too but with its atoms arranged differently, lies 16 meV per atom below the crystal.", "This is the lowest state found from 14 collinear starts. The list's distances and energies, per Cr, are from rougher runs with fewer k-points, on the structure relaxed from parallel spins. With the two compared states relaxed and with the full k-points, the best other state lies 4.7 meV per Cr higher. The list leaves out further states, from +42 up.", "It is a half-metal, with its gap in the minority spin."]}}